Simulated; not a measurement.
{"formula": "C5H5NOS", "space_group": "Pna2_1", "property": "orbital make-up of the electronic states", "method": {"name": "r²SCAN+rVV10, with Löwdin's projections of the states", "program": "our DFT code", "known_error": "In our tests on 61 crystals, our DFT code and VASP agreed within 0.05 eV on a centre and 1 point on a share nine times in ten, but another choice of orbitals often changes a share by 10 to 60% of itself, and typically moves a centre by 0.1 eV, or by 0.3 for an early metal's d and 0.7 for a metal's p."}, "notes": ["Our DFT code projects the states on free atoms' orbitals, made orthogonal by Löwdin's method, and our own script averages over energy, so counts and shares are approximate.", "A shell's centre is the mean energy of the middle 80% of its filled states, over all its element's atoms, and its marks are the means around their 10% and 90% points. Its count includes its share of the bonds, so a formally empty shell has one too.", "What a shell has below the lowest energy that is counted, as in the 2s bands of N, O and F, is left out, so its count can be short.", "Energies are from the valence-band top, and states are counted down to −12 eV. A shell may have gaps between its marks, so its centre is a mean and needn't be a level. Weight in a distant band can pull a mark far out, and the centre too.", "The shares of the highest filled and the lowest empty state are means over any states that are degenerate with them. Those within 0.3 eV can differ, since a flatter band nearby can outweigh that state.", "The rest of the states lies in shells that aren't named, such as most elements' outer s, or in no orbital, as between the atoms.", "The remaining notes are on the crystal's structure and ground state.", "In a crystal of molecules, the gap in r²SCAN+rVV10 was typically 35 to 45% narrower than by G₀W₀ in our tests."], "caution": "The crystal's structure or ground state is in some doubt; see the notes after the results.", "values": {"filled_shells": {"C 2p": {"electrons_per_atom": 2.7, "centre_eV": -4.82, "lower_mark_eV": -8.9, "upper_mark_eV": -1.0}, "H 1s": {"electrons_per_atom": 0.7, "centre_eV": -5.1, "lower_mark_eV": -9.3, "upper_mark_eV": -1.8}, "O 2p": {"electrons_per_atom": 4.6, "centre_eV": -3.05, "lower_mark_eV": -6.2, "upper_mark_eV": -0.2}, "N 2p": {"electrons_per_atom": 3.6, "centre_eV": -3.39, "lower_mark_eV": -9.2, "upper_mark_eV": -1.0}, "S 3p": {"electrons_per_atom": 3.7, "centre_eV": -3.18, "lower_mark_eV": -7.1, "upper_mark_eV": -0.9}}, "shares_within_0.3_eV_of_the_valence_band_top_percent": {"O 2p": 53, "C 2p": 27, "H 1s": 7, "N 2p": 6, "S 3p": 4, "the rest": 3}, "shares_within_0.3_eV_of_the_conduction_band_bottom_percent": {"C 2p": 65, "O 2p": 16, "S 3p": 12, "H 1s": 2, "N 2p": 1, "the rest": 4}, "shares_of_the_highest_filled_state_percent": {"O 2p": 51, "C 2p": 28, "H 1s": 7, "N 2p": 6, "S 3p": 4, "the rest": 3}, "shares_of_the_lowest_empty_state_percent": {"C 2p": 64, "O 2p": 19, "S 3p": 10, "H 1s": 3, "the rest": 4}}, "structure": {"cell": {"a": 22.378, "b": 3.713, "c": 6.397}, "sites": [["C", "4a", 0.0507, 0.2351, 0], ["C", "4a", 0.0987, 0.5122, 0.4336], ["C", "4a", 0.1119, 0.2367, 0.0692], ["C", "4a", 0.1342, 0.3554, 0.2598], ["C", "4a", 0.2178, 0.164, 0.1155], ["H", "4a", 0.019, 0.3725, 0.1051], ["H", "4a", 0.0608, 0.6689, 0.3765], ["H", "4a", 0.0811, 0.2998, 0.5353], ["H", "4a", 0.1271, 0.6852, 0.5288], ["H", "4a", 0.2353, 0.6017, 0.5958], ["O", "4a", 0.0336, 0.0919, 0.8379], ["N", "4a", 0.1943, 0.309, 0.2831], ["S", "4a", 0.1693, 0.0687, 0.9173]], "relaxed_in": "r²SCAN+rVV10", "starting_structure": "a measured one from the Crystallography Open Database"}, "ground_state": {"method": "r²SCAN+rVV10", "program": "our DFT code", "energy_above_hull_meV_per_atom": 255, "magnetic_order": "none"}, "notes_on_the_results": {"notes": ["The remaining notes are on the crystal's structure and ground state.", "Its volume ends 10% smaller than in the measured structure from which it began. The calculation leaves out thermal and zero-point expansion.", "Learned potentials relaxed some other structures of this formula and put them higher, and DFT didn't calculate them, so one may still be lower."]}, "run_times": {"this_property": ["Our DFT code, r²SCAN+rVV10 single point with density of states (52 atoms, 84 k-points, 405-point k-mesh for the density of states): 64 s on 16 vCPUs (AMD EPYC)."]}}